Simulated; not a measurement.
{"formula": "SrRh2Ir", "space_group": "R-3m", "property": "Mössbauer parameters", "of": {"nucleus": "193Ir"}, "method": {"name": "r²SCAN", "program": "dft", "known_error": "These runs use the DFT code's usual PAW data, as the ground state did."}, "notes": ["The hyperfine field rests on the calculated magnetic order, leaves out its orbital and dipolar parts, which can be as large, and isn't given as a value. It has hardly been tested at this nucleus, and may be several times off.", "Spin–orbit coupling is left out, which can move the gradients at and beside Ir. In our tests it moved some heavy elements' by next to nothing, and Bi's in Bi₂Se₃ by over half.", "The gradients are those of the magnetic state, whose order, uneven filling of the orbitals or slight distortion can give a site a gradient or an asymmetry that the structure's symmetry forbids."], "caution": "The crystal's structure or ground state is in some doubt; see the notes after the results.", "values": {"sites": {"Ir1": {"isomer_shift_mm_per_s": 1.54, "quadrupole_splitting_mm_per_s": -2.53, "Vzz_1e21_V_per_m2": -16.4, "asymmetry": 0, "Vzz_axis": "along c", "contact_hyperfine_field_T": null}, "Ir2": {"isomer_shift_mm_per_s": 0.97, "quadrupole_splitting_mm_per_s": -2.24, "Vzz_1e21_V_per_m2": -14.5, "asymmetry": 0, "Vzz_axis": "along c", "contact_hyperfine_field_T": null}}, "mean_isomer_shift_mm_per_s": 1.16}, "structure": {"cell": {"a": 5.45, "c": 25.918}, "sites": [["Sr", "3a", 0, 0, 0], ["Sr", "6c", 0, 0, 0.1408], ["Rh", "18h", 0.1598, 0.8402, 0.4125], ["Ir", "3b", 0, 0, 0.5], ["Ir", "6c", 0, 0, 0.329]], "relaxed_in": "r²SCAN", "starting_structure": "a calculated one from the Alexandria database"}, "ground_state": {"method": "r²SCAN", "program": "dft", "energy_above_hull_meV_per_atom": 89, "magnetic_order": "ferromagnetic", "kind_of_order_is_decided_in_this_method": false}, "notes_on_the_results": {"notes": ["The parameters are for atoms at rest. Velocities are for the γ ray of 73 keV. The splitting has the sign of eQVzz, for the ground level's tabulated quadrupole moment Q of +751 mb (Stone, IAEA, INDC(NDS)-0833, 2021). A site's number counts its element's sites in the structure's order.", "At Ir1 the calculation gives a contact hyperfine field of −1.2 T, counted as positive along the crystal's net spin moment.", "At Ir2 the calculation gives a contact hyperfine field of +22.4 T, counted as positive along the crystal's net spin moment.", "By Löwdin's projections in the DFT code, Ir1's d orbitals hold 7.99 electrons, and dxy + dx²−y² − (dxz + dyz)/2 − dz² is +0.25, with z along the axis of Vzz; Ir2's d orbitals hold 7.90 electrons, and dxy + dx²−y² − (dxz + dyz)/2 − dz² is +0.29, with z along the axis of Vzz. These counts move charge from anions to cations, so they compare only between sites with like neighbours, and to about 0.03 electron. A positive imbalance makes Vzz more positive, but uneven p orbitals, which aren't counted, often outweigh it.", "The isomer shift is against Ir metal, from the density at the nucleus by a straight line that is fitted to the measured shifts of 7 sites. So few sites make the known error itself unsure, and five of them are complex ions, which we calculated in salts of our own choice.", "The remaining notes are on the crystal's structure and ground state.", "The magnetic order is undecided, since the lowest states are too close to rank with confidence. DFT often gives a metal weak moments that the real one lacks, so this one's may not be real.", "The moments vanish in a run with spin–orbit coupling, so the magnetic order that is given may exist only without it."]}, "run_times": {"this_property": ["r²SCAN single point with electric field gradients (24 atoms, 432 k-points, spin-polarised): 4.5 min on 16 vCPUs (Intel Xeon).", "r²SCAN single point with electric field gradients on a coarser k-mesh as a check (24 atoms, 225 k-points, spin-polarised): 1.9 min on 16 vCPUs (Intel Xeon).", "r²SCAN single point (24 atoms, 256 k-points, spin-polarised): 7.6 min on 16 vCPUs (Intel Xeon).", "Together these used 3.7 vCPU-hours."]}}